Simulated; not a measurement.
{"formula": "CsRb2CeCl6", "space_group": "P2_1/c", "property": "electric field gradients and quadrupole couplings", "method": {"name": "r²SCAN+U (U = 1 eV on Ce)", "program": "dft", "known_error": "In our tests on 74 crystals, none a known magnet or with a U, 83 quadrupole couplings lay typically 10% from the measured ones, but small ones can be far off, and in four salts with nearly degenerate d orbitals Fe's Mössbauer splittings were mostly 1.6 to 3 times too large."}, "notes": ["The gradients are for atoms at rest. Vzz is the tensor's principal value of largest size. A coupling is the size of eQVzz/h, for the isotope's tabulated quadrupole moment Q (Stone, IAEA, INDC(NDS)-0833, 2021). A site's number counts its element's sites in the structure's order.", "Spin–orbit coupling is left out, which can move the gradients at and beside Ce. In our tests it moved some heavy elements' by next to nothing, and Bi's in Bi₂Se₃ by over half.", "The gradients are those of the magnetic state, whose order, uneven filling of the orbitals or slight distortion can give a site a gradient or an asymmetry that the structure's symmetry forbids. Where it makes a site's atoms differ, the largest is given. An NQR line leaves out the hyperfine field of that order, which would split it.", "The remaining notes are on the crystal's structure and ground state.", "In our tests on UO₂, CeO₂ and CeF₃, the gap in r²SCAN+U was about 1 to 3 eV too narrow (against the measured gaps in Chen and Kaltsoyannis, J. Phys. Chem. C 126, 11426, 2022; Lukens et al., Chemical Science, 2023; and Itoh et al., Journal of Luminescence, 2009).", "r²SCAN+U can choose the wrong magnetic order, or give one to a crystal that really has none."], "caution": "The crystal's structure or ground state is in some doubt; see the notes after the results.", "structure": {"cell": {"a": 7.881, "b": 8.571, "c": 13.203, "beta": 122.72}, "sites": [["Cs", "2a", 0, 0, 0], ["Rb", "4e", 0.2062, 0.0672, 0.7322], ["Ce", "2d", 0.5, 0, 0.5], ["Cl", "4e", 0.166, 0.165, 0.4553], ["Cl", "4e", 0.2469, 0.7406, 0.4014], ["Cl", "4e", 0.4218, 0.0889, 0.2771]], "relaxed_in": "r²SCAN+U (U = 1 eV on Ce)", "starting_structure": "a calculated one from the Alexandria database"}, "values": {"sites": {"Cs": {"Vzz_1e21_V_per_m2": -5.48, "asymmetry": 0.46, "isotope": "133Cs", "quadrupole_coupling_size_MHz": 0.454, "highest_NQR_line_MHz": 0.095}, "Rb": {"Vzz_1e21_V_per_m2": 2.81, "asymmetry": 0.59, "isotope": "87Rb", "quadrupole_coupling_size_MHz": 9.09, "highest_NQR_line_MHz": 4.8}, "Ce": {"Vzz_1e21_V_per_m2": null}, "Cl1": {"Vzz_1e21_V_per_m2": 1.76, "asymmetry": 0.74, "Vzz_axis": "towards a neighbouring Ce", "isotope": "35Cl", "quadrupole_coupling_size_MHz": 3.49, "highest_NQR_line_MHz": 1.89}, "Cl2": {"Vzz_1e21_V_per_m2": 2.84, "asymmetry": 0.48, "Vzz_axis": "towards a neighbouring Ce", "isotope": "35Cl", "quadrupole_coupling_size_MHz": 5.61, "highest_NQR_line_MHz": 2.91}, "Cl3": {"Vzz_1e21_V_per_m2": 1.95, "asymmetry": 0.7, "Vzz_axis": "towards a neighbouring Ce", "isotope": "35Cl", "quadrupole_coupling_size_MHz": 3.84, "highest_NQR_line_MHz": 2.07}}}, "ground_state": {"method": "r²SCAN+U", "program": "dft", "energy_above_hull_meV_per_atom": 28, "magnetic_order": "ferromagnetic", "kind_of_order_is_decided_in_this_method": false}, "notes_on_the_results": {"notes": ["In 10²¹ V/m², Vzz comes out as +2.97 (asymmetry 0.27) at Ce. That isn't given as a value, since the f shell may be partly filled, and this calculation can't be relied on for which of its orbitals are filled.", "By Löwdin's projections, Cl1's p orbital along the axis of Vzz holds 1.80 electrons, and the two across it 1.89 each on average; Cl2's p orbital along the axis of Vzz holds 1.80 electrons, and the two across it 1.90 each on average; Cl3's p orbital along the axis of Vzz holds 1.81 electrons, and the two across it 1.89 each on average. These counts move charge from anions to cations, so they compare only between sites with like neighbours, and to about 0.03 electron. In our tests an imbalance of under 0.2 electron followed the gradient poorly.", "The remaining notes are on the crystal's structure and ground state.", "The magnetic order is undecided, since the lowest states are too close to rank with confidence. The spins lie 7.9 Å or more apart and hardly couple, so they would be paramagnetic at all but the lowest temperatures.", "The electrons with a U may settle in several states, and this is the lowest that a search found in this cell."]}, "run_times": {"this_property": ["r²SCAN+U single point with electric field gradients (20 atoms, 60 k-points, spin-polarised): 53 s on 16 vCPUs (Intel Xeon).", "r²SCAN+U single point (20 atoms, 60 k-points, spin-polarised): 70 s on 16 vCPUs (Intel Xeon).", "Together these used 33 vCPU-minutes."]}}